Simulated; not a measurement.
{"formula": "ScNiSb", "space_group": "F-43m", "property": "point defect", "of": {"defect": "C on Sb's site"}, "method": {"name": "HSE06 supercell at one k-point, with the atoms held where r²SCAN left them after a search in PBEsol, and corrected for its size", "program": "VASP 6.6.1, with our DFT code for the band gap and the permittivities, and pydefect 0.10.1 for the correction", "known_error": "Only two deep acceptors' levels were checked, which were 0.06 and 0.13 eV deeper than measured."}, "notes": ["Charges from +1 to −1 were calculated, in a supercell of 48 atoms whose images lie 10.5 Å apart. There, at one mean-value k-point, away from Γ, VASP relaxed nine defect structures with PBEsol, and then, with r²SCAN, the best at each charge that the defect held. A relaxation stops, often at its first step in the second functional, once it is predicted to gain under 4 meV more in the first or 8 meV in the second, and that gain is counted. One that runs out of steps may have up to 50 meV left. The size correction (after Kumagai and Oba) uses a static permittivity of 21.", "This method can miss carriers that trap themselves on low-spin Co in its oxides, so it may miss one on Ni here, and a shallow level may in truth be deep.", "Only the nearest neighbours are listed, so longer bonds may be left out.", "A shallow level's depth isn't the hybrid's own, since the model takes its mass and permittivity from the study in r²SCAN."], "caution": "The crystal's structure or ground state is in some doubt; see the notes after the results.", "structure": {"cell": {"a": 6.077}, "sites": [["Sc", "4a", 0, 0, 0], ["Ni", "4c", 0.25, 0.25, 0.25], ["Sb", "4b", 0.5, 0.5, 0.5]], "relaxed_in": "r²SCAN", "starting_structure": "a calculated one from the Materials Project"}, "values": {"host_band_gap_eV": 0.39, "stable_charges": [0, -1], "transition_levels": [{"charges": "0/-1", "above_valence_band_eV": 0.02, "below_conduction_band_eV": 0.37, "kind": "shallow acceptor"}]}, "ground_state": {"method": "r²SCAN", "program": "our DFT code", "energy_above_hull_meV_per_atom": 0, "magnetic_order": "none"}, "notes_on_the_results": {"notes": ["VASP then ran HSE06 on three of the defect's structures and on the perfect cell, with the atoms held. Those are the states that were stable in r²SCAN or might become so, and the hybrid hasn't tested any other charge. The valence-band top is the perfect cell's highest level, moved by r²SCAN's step from its k-point to the true top, and the gap of 0.4 eV is HSE06's by our DFT code. These values leave out spin–orbit coupling, which narrows the ground state's gap by 0.03 eV.", "As the Fermi level rises through the gap, the defect's charge goes from 0 to −1. (0/−1) is shallow: no deeper state of its hole was found, and a hydrogen-like model with a calculated band mass of 0.69 free-electron masses binds it by roughly 0.022 eV. No positive state was found to be stable in the gap (though the crossing (+1/−1) lies only 0.11 eV inside the valence band).", "Counting from the valence-band top, the study from r²SCAN's energies, in the same gap, has (0/−1) shallow, about 0.022 eV from the valence-band top by a hydrogen-like model.", "At a charge of −1, it has 4 Ni at 2.54 to 2.60 Å and 6 Sc at 2.82 to 2.86 Å, where Sb had 4 Ni at 2.63 Å and 6 Sc at 3.04 Å.", "The remaining notes are on the crystal's structure and ground state.", "Without spin–orbit coupling, a narrow gap in r²SCAN of a compound of Sb, Te, Hg or Tl can be too wide as well as too narrow."]}, "run_times": {"this_property": ["Our DFT code, r²SCAN single point (3 atoms, 6×6×6 k-mesh): 3 s on 4 vCPUs (Intel Xeon Platinum 8488C).", "Our DFT code, HSE06 single point with band energies (3 atoms, 7×7×7 k-mesh, bands at 2 k-points): 16 s on 16 vCPUs (AMD EPYC).", "Our DFT code, r²SCAN single point with band energies (3 atoms, 7×7×7 k-mesh, bands at 4 k-points): 9 s on 4 vCPUs (AMD EPYC).", "Our DFT code, r²SCAN DFPT Γ-point phonons, permittivity and Born charges with their ground state (3 atoms, 7×7×7 k-mesh, further k-points of its own for the field's response): 14 s on 4 vCPUs (AMD EPYC).", "pydefect, finite-size charge corrections, 10 runs: 2 to 3 s each on 4 vCPUs, summing to 21 s.", "Its runs, timed or not, include those on the perfect crystal, and the semilocal search for the defect's structures."]}}